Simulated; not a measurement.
{"formula": "Bi2S6O21", "space_group": "P-1", "property": "point defect", "of": {"defect": "O vacancy", "site": ["O", "2i", 0.2681, 0.7153, 0.4406]}, "method": {"name": "r²SCAN+rVV10 supercell at one k-point, searched from several starting structures in PBEsol, corrected for its size, and set against HSE06's band edges", "program": "VASP 6.6.1, with our DFT code for the band edges and the permittivity, and pydefect 0.10.1 for the correction", "known_error": "Seven anion vacancies' levels were 0.6 eV from measured ones on average; formation energies were 0.5 eV off for Schottky and Frenkel pairs, nearly all in halides, and a like calculation of neutral oxygen vacancies was 0.8 eV off."}, "notes": ["In such a compound of Bi, HSE06's gap may be too wide as well as too narrow, and the levels' depths err with it. The edges' error also passes into the formation energies of charged states, and of those with a shallow or localised carrier.", "The remaining notes are on the crystal's structure and ground state.", "A crystal with this formula and space group has been made, but this one began from another, predicted structure, and needn't have the same arrangement of atoms.", "Without spin–orbit coupling, a wide gap in r²SCAN+rVV10 of an oxide of Bi is typically within about 10% of the measured edge of absorption.", "With spin–orbit coupling a gap in r²SCAN+rVV10 is usually too narrow, so it needn't be nearer the real one than the gap without."], "caution": "Some of these results are doubtful; see the notes after them.", "structure": {"cell": {"a": 6.54, "b": 10.185, "c": 11.474, "alpha": 91.13, "beta": 97.35, "gamma": 94.39}, "sites": [["Bi", "2i", 0.0906, 0.0944, 0.2668], ["Bi", "2i", 0.3416, 0.4136, 0.7239], ["S", "2i", 0.0838, 0.8098, 0.4493], ["S", "2i", 0.1296, 0.446, 0.2349], ["S", "2i", 0.1658, 0.1698, 0.9296], ["S", "2i", 0.2218, 0.6736, 0.9089], ["S", "2i", 0.4247, 0.0672, 0.7746], ["S", "2i", 0.4673, 0.702, 0.5419], ["O", "2i", 0.0169, 0.5118, 0.6894], ["O", "2i", -0.0118, 0.0975, 0.8615], ["O", "2i", 0.0052, 0.4216, 0.1068], ["O", "2i", 0.029, 0.7978, 0.5672], ["O", "2i", 0.0706, 0.2474, 0.6423], ["O", "2i", 0.166, 0.9414, 0.4234], ["O", "2i", 0.1878, 0.7776, 0.8245], ["O", "2i", 0.1698, 0.165, 0.0545], ["O", "2i", 0.2127, 0.3225, 0.2698], ["O", "2i", 0.2107, 0.302, 0.8885], ["O", "2i", 0.2477, 0.7121, 0.0296], ["O", "2i", 0.2681, 0.7153, 0.4406], ["O", "2i", 0.2396, 0.0076, 0.7032], ["O", "2i", 0.2905, 0.5474, 0.2191], ["O", "2i", 0.3686, 0.5831, 0.8756], ["O", "2i", 0.381, 0.6272, 0.6325], ["O", "2i", 0.4115, 0.0191, 0.2044], ["O", "2i", 0.364, 0.0869, 0.9072], ["O", "2i", 0.4058, 0.3741, 0.5253], ["O", "2i", 0.4472, 0.1668, 0.4233], ["O", "2i", 0.5107, 0.803, 0.2637]], "relaxed_in": "r²SCAN+rVV10", "starting_structure": "a calculated one from the Alexandria database"}, "values": {"host_band_gap_eV": 6.02, "stable_charges": [2, 0], "further_charges_may_be_stable": true, "transition_levels": [{"charges": "+2/0", "above_valence_band_eV": 1.82, "below_conduction_band_eV": 4.2}], "formation_energy_with_fermi_level_at_valence_band_top_eV": {"+2": -2.9, "+1": -0.69, "0": 0.73}, "formation_energy_with_fermi_level_in_mid_gap_eV": 0.73, "growth_for_these_energies": {"favours_the_defect": "most", "chemical_potentials_from_elements_at_0_K_eV": {"O": -1.68}, "in_equilibrium_with": ["elemental S", "solid Bi₂(SO₄)₃ from the Materials Project"]}, "opposite_growth": {"chemical_potentials_from_elements_at_0_K_eV": {"O": -1.1}, "in_equilibrium_with": ["O₂ gas at 1000 K and 1 bar"], "adds_to_formation_energy_eV": 0.58}}, "ground_state": {"method": "r²SCAN+rVV10", "program": "our DFT code", "energy_above_hull_meV_per_atom": 0, "magnetic_order": "none"}, "notes_on_the_results": {"notes": ["Charges from +2 to −2 were calculated, in a supercell of 116 atoms whose images lie 11.7 Å apart. There, at one mean-value k-point, away from Γ, VASP relaxed 15 defect structures with PBEsol, and then, with r²SCAN+rVV10, the best at each charge that the defect held. A relaxation stops, often at its first step in the second functional, once it is predicted to gain under 4 meV more in the first or 8 meV in the second, and that gain is counted. One that runs out of steps may have up to 50 meV left. The size correction (after Kumagai and Oba) uses a static permittivity of 10.0 to 16.1 by axis. Of two sites it is on the one that is lowest at a charge of +2, by 1.12 eV in PBEsol. Its other charges were started only there, and on another site its levels may differ. Of the 21 sites that O has, only three were calculated.", "Aligned by the mean electrostatic potential, HSE06's valence-band top lies 0.75 eV below r²SCAN+rVV10's, and its conduction-band bottom 0.34 eV above r²SCAN+rVV10's, whose gap is 4.92 eV with the supercell's settings. These values leave out spin–orbit coupling, which narrows the ground state's gap by 1.12 eV. Unless it is said below, a deep level stays put while those edges move, so its depth changes by that edge's shift.", "The level (+2/0) takes more than one electron at once (negative U), and there the charge +1 lies 0.40 eV higher.", "At a charge of +2, its 2 nearest S (at first 1.61 to 1.65 Å away) move by 0.3 to 0.9 Å outwards. At a charge of 0, its 2 nearest S (at first 1.61 to 1.65 Å away) move about 0.25 Å inwards. At a charge of −2, its 2 nearest S (at first 1.61 to 1.65 Å away) move by up to 0.1 Å outwards and 0.1 Å inwards.", "The following capture's numbers are only for information, and aren't settled, since the energy of one of its two charges isn't. At a charge of −2 the defect can capture a hole from the valence-band top, which frees 3.33 eV. The atoms then move, by 5.0 amu^½ Å in mass-weighted distance, and give 1.24 eV to phonons, so the emission peaks at 2.09 eV. Of that relaxation, 0.35 eV is the correction for the cell's size, mostly for the ions' polarisation beyond it. The motion and its forces are only those within the cell. By the forces that set off that motion, the phonons' mean energy is 70 meV, and so the Huang–Rhys factor is 18. That makes the band 0.70 eV wide at half its height in the cold, and 0.74 eV at 300 K. The two states' parabolas cross 0.88 eV up, which is the classical barrier to capture without light. Any error in HSE06's gap passes into these energies. This capture is at the level (−1/−2), 3.33 eV above the valence-band top and 2.69 eV below the conduction-band bottom. That isn't among the levels above, since the state at a charge of −1 misses being stable by 0.35 eV where it comes nearest. In that state, with one unpaired electron and 55% of the atoms' spin on two S and one O, its 2 nearest S (at first 1.61 to 1.65 Å away) move about 0.05 Å inwards.", "It didn't settle on every site, so a lower one may have been missed.", "At a charge of −2, but for the move of the conduction-band bottom to HSE06's, electrons are bound hardly more deeply than in the perfect crystal, if at all, and may lie on the host. So that charge isn't counted. Whether a charge more negative than 0 is stable isn't known, since that turns on an energy that this method can't give.", "These numbers aren't settled, and are only for information. With the Fermi level at the valence-band top, the formation energy came out at 4.78 eV at a charge of −1 and 8.11 eV at −2. Counted from the valence-band top, the runs put the level (0/−2) at 3.69 eV.", "O₂ is taken as no richer than at 1000 K and 1 bar, and all else is at 0 K. With the Fermi level less than 1.45 eV above the valence-band top its energy is below zero, so it would form until it had pushed the Fermi level back.", "The remaining notes are on the crystal's structure and ground state.", "The crystal's relaxation moved far from the starting structure.", "The crystal's strongest bonds, judged by their lengths, formed layers before its relaxation, and now form a three-dimensional network.", "The ground state's band edges weren't searched for again with spin–orbit coupling, so its gap with that may be too wide."]}, "run_times": {"this_property": ["Our DFT code, r²SCAN single point, 2 runs (58 atoms): 14 s (16 k-points) and 39 s (60 k-points) on 16 vCPUs (AMD EPYC).", "Our DFT code, r²SCAN single point with band energies, 2 runs (58 atoms, 16 k-points): 20 s (bands at 14 k-points) and 51 s (bands at 63 k-points) on 16 vCPUs (AMD EPYC).", "Our DFT code, HSE06 single point with band energies (58 atoms, 8 k-points, bands at 1 k-point): 5.6 min on 32 vCPUs (AMD EPYC).", "Our DFT code, r²SCAN single point with band energies (58 atoms, 32 k-points, bands at 4 k-points): 27 s on 16 vCPUs (AMD EPYC).", "Our DFT code, r²SCAN DFPT Γ-point phonons, permittivity and Born charges with their ground state (58 atoms, 16 k-points, further k-points of its own for the field's response): 5.2 min on 16 vCPUs (AMD EPYC).", "pydefect, finite-size charge corrections, 17 runs: 2 to 3 s each on 4 vCPUs, summing to 39 s.", "Its runs, timed or not, include those on the perfect crystal, and any on an element, but not those behind its hull of competing phases."]}}